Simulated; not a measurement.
{"formula": "Sc4Pd5Pt", "space_group": "C2/m", "property": "relaxed structure and formation energy", "method": {"name": "r²SCAN", "program": "dft", "known_error": "On alloys and other crystals with few anions or none in our tests, it missed measured formation enthalpies by 0.05 eV per atom and volumes by 1.5% on average. Its competing phases and elements may have used any of our builds. Put on one zero, their energies agreed within 0.13 meV per atom in nine of ten, but about one magnetic run in fifty ended in another state."}, "notes": ["A learned potential took the relaxation's first steps, and DFT finished it. No distortion of lower symmetry was looked for, except any that an order of spins or orbitals brings, so the crystal may be unstable against one.", "The values with spin–orbit coupling rest on a further run, with no atom moved. All the others leave it out.", "The hull is built from a list of measured and predicted phases of these elements, in the same method. Most of those were relaxed by a learned potential and then loosely by DFT, which in a few left the potential's cell as it was.", "In our tests the cohesive energies of 22 transition metals missed by 0.4 eV per atom on average, and a compound carries its elements' errors in proportion.", "The states at the Fermi level are averaged over about 0.1 eV.", "A label such as Sc1 counts that element's sites, in the structure's order.", "The formation energy is relative to hcp Sc (ferromagnetic in r²SCAN, unlike the real metal; the moments lower that metal by about 40 meV per Sc atom), fcc Pd (ferromagnetic in r²SCAN, unlike the real metal; the moments lower that metal by about 10 meV per Pd atom) and fcc Pt.", "Our list of phases has no other structure of this formula, so none was compared."], "structure": {"cell": {"a": 14.788, "b": 4.41, "c": 5.604, "beta": 111.67}, "sites": [["Sc", "4i", 0.1943, 0, 0.7787], ["Sc", "4i", 0.4148, 0, 0.6672], ["Pd", "2a", 0, 0, 0], ["Pd", "4i", 0.209, 0, 0.2979], ["Pd", "4i", 0.3879, 0, 0.1257], ["Pt", "2c", 0, 0, 0.5]], "relaxed_in": "r²SCAN", "before_relaxation": {"source": "a calculated one from the Alexandria database", "space_group": "C2/m", "cell": {"a": 14.685, "b": 4.484, "c": 5.632, "beta": 110.68}, "sites": [["Sc", "4i", 0.194, 0, 0.7823], ["Sc", "4i", 0.4141, 0, 0.665], ["Pd", "2a", 0, 0, 0], ["Pd", "4i", 0.2097, 0, 0.3015], ["Pd", "4i", 0.3879, 0, 0.1266], ["Pt", "2c", 0, 0, 0.5]]}}, "values": {"formation_energy_eV_per_atom": -0.956, "energy_above_hull_meV_per_atom": 42, "cohesive_energy_eV_per_atom": 5.19, "band_gap_eV": 0.0, "states_at_fermi_level_per_eV_per_atom": 0.51, "unenhanced_sommerfeld_coefficient_mJ_per_K2_per_mol_of_atoms": 1.19, "density_g_per_cm3": 8.87, "volume_Å3_per_atom": 16.98, "magnetic_order": "none", "formation_energy_with_spin_orbit_eV_per_atom": -0.948, "band_gap_with_spin_orbit_eV": 0.0, "states_at_fermi_level_with_spin_orbit_per_eV_per_atom": 0.52, "dimensions_of_bonding": 3, "is_polar": false, "nearest_neighbours_Å": {"Sc–Pd": 2.67, "Sc–Pt": 2.72, "Pd–Pt": 2.8}, "neighbours": {"Sc1": "7 Pd at 2.67 to 2.84 Å, 1 Pt at 2.72 Å and 5 Sc (2 at 3.27, 2 at 3.28 and 1 at 3.54 Å) [1 more Pd at 3.52 Å]", "Sc2": "8 Pd at 2.71 to 2.98 Å, 2 Pt at 2.86 Å and 3 Sc (2 at 3.28 and 1 at 3.54 Å)", "Pd1": "2 Pt at 2.80 Å, 4 Sc at 2.86 Å and 6 Pd (2 at 2.92 and 4 at 2.99 Å) [cuboctahedron]", "Pd2": "7 Sc at 2.75 to 2.98 Å and 6 Pd at 2.92 to 3.17 Å", "Pd3": "6 Sc at 2.67 to 2.91 Å, 5 Pd (2 at 2.99, 1 at 3.13 and 2 at 3.17 Å) and 2 Pt at 3.07 Å", "Pt": "6 Sc (2 at 2.72 and 4 at 2.86 Å) and 6 Pd (2 at 2.80 and 4 at 3.07 Å) [distorted cuboctahedron]"}, "lowest_mixture_of_other_formulas": [{"formula": "Sc2PdPt", "space_group": "Fm-3m", "share_of_atoms": 0.4, "formation_energy_eV_per_atom": -1.134, "structure_is_from": "the Materials Project"}, {"formula": "Sc3Pd5", "space_group": "Cmcm", "share_of_atoms": 0.32, "formation_energy_eV_per_atom": -0.917, "structure_is_from": "OQMD"}, {"formula": "Sc2Pd5", "space_group": "Pnma", "share_of_atoms": 0.28, "formation_energy_eV_per_atom": -0.899, "structure_is_by_analogy": true}], "energy_above_that_mixture_meV_per_atom": 42}, "notes_on_the_results": {"notes": ["No lower state came from starting with parallel or opposed spins."]}, "run_times": {"relaxation_and_ground_state": ["The learned potential PET-MAD, first guess at the structure, which DFT may not use (10 atoms): 17 s on 4 vCPUs (Intel Xeon).", "r²SCAN single point, 3 runs (10 atoms): from 23 s (200 k-points, light settings) to 28 s (240 k-points, light settings) on 4 vCPUs (Intel Xeon), summing to 75 s.", "r²SCAN single point, 9 runs: from 12 s (10 atoms, 200 k-points, spin-polarised, light settings) to 33 s (20 atoms, 100 k-points, spin-polarised, light settings) on 16 vCPUs (Intel Xeon), summing to 3.0 min.", "r²SCAN relaxation (10 atoms, 243 k-points, 4 steps): 17 s on 16 vCPUs (Intel Xeon).", "r²SCAN single point with band energies (10 atoms, 240 k-points, bands at 372 k-points): 31 s on 16 vCPUs (Intel Xeon).", "r²SCAN single point with density of states (10 atoms, 135 k-points, 1,080-point k-mesh for the density of states): 12 s on 16 vCPUs (Intel Xeon).", "r²SCAN+SOC single point with density of states (10 atoms, 135 k-points, 1,080-point k-mesh for the density of states): 2.8 min on 16 vCPUs (Intel Xeon).", "Together these used 1.9 vCPU-hours."]}}